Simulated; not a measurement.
{"formula": "Li2IrAgH6", "space_group": "P-3m1", "property": "relaxed structure and formation energy", "method": {"name": "r²SCAN", "program": "dft", "known_error": "On compounds other than oxides and halides in our tests, it missed measured formation enthalpies by 0.06 eV per atom and volumes by 1.6% on average. Its competing phases and elements may have used any of our builds. Put on one zero, their energies agreed within 0.13 meV per atom in nine of ten, but about one magnetic run in fifty ended in another state."}, "notes": ["A learned potential took the relaxation's first steps, and DFT finished it. No distortion of lower symmetry was looked for, except any that an order of spins or orbitals brings, so the crystal may be unstable against one.", "The values with spin–orbit coupling rest on a further run, with no atom moved. All the others leave it out.", "The hull is built from a list of measured and predicted phases of these elements, in the same method. Most of those were relaxed by a learned potential and then loosely by DFT, which in a few left the potential's cell as it was.", "In our tests the cohesive energies of 22 transition metals missed by 0.4 eV per atom on average, and a compound carries its elements' errors in proportion.", "The formation energy leaves out zero-point energy, which matters with so much hydrogen.", "The formation energy is relative to bcc Li, fcc Ir, fcc Ag and H₂ molecules.", "Our list of phases has no other structure of this formula, so none was compared.", "The gap in r²SCAN is typically 20 to 30% too narrow, by our tests.", "With spin–orbit coupling a gap in r²SCAN is usually too narrow, so it needn't be nearer the real one than the gap without."], "values": {"formation_energy_eV_per_atom": -0.317, "energy_above_hull_meV_per_atom": 41, "cohesive_energy_eV_per_atom": 3.03, "band_gap_eV": 2.32, "gap_is_direct": false, "least_direct_gap_eV": 2.94, "density_g_per_cm3": 4.96, "volume_Å3_per_atom": 10.72, "magnetic_order": "none", "formation_energy_with_spin_orbit_eV_per_atom": -0.315, "band_gap_with_spin_orbit_eV": 2.14, "least_direct_gap_with_spin_orbit_eV": 2.95, "dimensions_of_bonding": 3, "is_polar": false, "nearest_neighbours_Å": {"Ir–H": 1.67, "Li–H": 2.04, "Ag–H": 2.22}, "neighbours": {"Li": "9 H (3 at 2.04 and 6 at 2.43 Å)", "Ir": "6 H at 1.67 Å and 2 Ag at 2.71 Å (Ag–Ir–Ag 180°) [IrH₆ octahedron]", "Ag": "6 H at 2.22 Å and 2 Ir at 2.71 Å (Ir–Ag–Ir 180°)", "H": "1 Ir at 1.67 Å, 3 Li (1 at 2.04 and 2 at 2.43 Å) and 1 Ag at 2.22 Å"}, "shortest_distances_of_other_pairs_Å": {"Li–Ir": 2.81, "Li–Li": 2.95, "Li–Ag": 3.52}, "lowest_mixture_of_other_formulas": [{"formula": "Li2IrH7", "space_group": "P4_2nm", "share_of_atoms": 0.667, "formation_energy_eV_per_atom": -0.361, "structure_is_from": "our own calculations"}, {"formula": "Li3IrH6", "space_group": "Pnma", "share_of_atoms": 0.222, "formation_energy_eV_per_atom": -0.531, "structure_is_from": "the Materials Project"}, {"formula": "Ag", "share_of_atoms": 0.1}, {"formula": "Ir", "share_of_atoms": 0.011}], "energy_above_that_mixture_meV_per_atom": 41}, "structure": {"cell": {"a": 4.78, "c": 5.417}, "sites": [["Li", "2d", "1/3", "2/3", 0.0956], ["Ir", "1a", 0, 0, 0], ["Ag", "1b", 0, 0, 0.5], ["H", "6i", 0.1645, 0.8355, 0.8225]], "relaxed_in": "r²SCAN", "before_relaxation": {"source": "a calculated one from the Alexandria database", "space_group": "P-3m1", "cell": {"a": 4.75, "c": 5.427}, "sites": [["Li", "2d", "1/3", "2/3", 0.1027], ["Ir", "1a", 0, 0, 0], ["Ag", "1b", 0, 0, 0.5], ["H", "6i", 0.1675, 0.8325, 0.8219]]}}, "notes_on_the_results": {"notes": ["Through its 9 H, Li shares faces with 3 Li and 3 Ir, edges with 3 Ag, and corners with 6 Li and 3 Ag. Through its 6 H, Ir shares faces with 6 Li and 2 Ag. Through its 6 H, Ag shares faces with 2 Ir, edges with 6 Li, and corners with 6 Li.", "No moments survive from a start with parallel spins.", "The band gap is indirect, from A to L. The least direct gap lies at L."]}, "run_times": {"relaxation_and_ground_state": ["The learned potential PET-MAD, first guess at the structure, which DFT may not use (10 atoms): 15 s on 4 vCPUs (AMD EPYC).", "r²SCAN single point, 3 runs (10 atoms): from 5 s (4×4×4 k-mesh) to 9 s (448 k-points) on 4 vCPUs (Intel Xeon), summing to 22 s.", "r²SCAN relaxation (10 atoms, 5×5×5 k-mesh, 7 steps): 10 s on 4 vCPUs (Intel Xeon).", "r²SCAN single point with band energies, 3 runs (10 atoms, 5×5×5 k-mesh): from 6 s (bands at 11 k-points) to 9 s (bands at 76 k-points) on 4 vCPUs (Intel Xeon), summing to 22 s.", "r²SCAN+SOC single point with band energies (10 atoms, 4×4×4 k-mesh, bands at 10 k-points): 9 s on 4 vCPUs (Intel Xeon).", "r²SCAN+SOC single point with band energies (10 atoms, 4×4×4 k-mesh, with a search for the band edges over many further k-points): 6 s on 16 vCPUs (Intel Xeon).", "Together these used 6.8 vCPU-minutes."]}}